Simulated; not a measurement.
{"material": "amorphous Ge₂₀Si₁₂As₅Se₆₃", "nominal_atomic_percent": {"As": 5.0, "Ge": 20.0, "Se": 63.0, "Si": 12.0}, "how_its_cells_were_made": "A learned potential (a NEP) cooled 6 melts of about 100 atoms (starting temperature 1200 K) at 0.7 K/ps, under 0.3 GPa, and another, PET-MAD, annealed them. VASP, in r²SCAN+rVV10 without spin, then relaxed each glass's atoms and volume at 0 K. The melts were cooled under a load, which was chosen to bring six trial glasses near their measured densities. So fast a quench leaves more disorder than a real glass has, and the composition may really crystallise or unmix.", "cell": "Number 3 of 6. One cell's values scatter about the glass's.", "atoms_in_the_cell": {"As": 4, "Ge": 20, "Se": 62, "Si": 12}, "structure": {"method": "A learned potential's quench, last relaxed in r²SCAN+rVV10 by our DFT code.", "cubic_cell_side_angstrom": 14.302, "positions_angstrom": {"As": [[1.56, 1.12, 8.58], [13.1, 4.85, 8.63], [6.47, 0.64, 5.65], [12.45, 6.3, 12.33]], "Ge": [[6.73, 2.92, 8.87], [4.91, 5.32, 13.29], [1.95, 13.62, 13.74], [0.1, 7.73, 1.0], [6.06, 10.26, 9.19], [7.47, 13.47, 8.88], [12.8, 12.15, 9.06], [6.02, 9.25, 12.84], [13.42, 1.72, 8.83], [10.42, 2.63, 2.28], [8.44, 6.22, 12.45], [10.55, 14.22, 14.21], [9.48, 11.13, 12.03], [13.12, 11.99, 12.92], [12.44, 14.24, 2.94], [1.79, 4.19, 5.95], [9.73, 3.98, 5.5], [6.16, 9.35, 1.58], [5.44, 13.09, 11.46], [3.39, 2.21, 11.62]], "Se": [[2.44, 7.9, 4.37], [5.2, 12.65, 8.87], [9.86, 4.97, 2.35], [14.13, 8.4, 7.08], [12.74, 3.11, 7.0], [12.18, 13.98, 5.29], [12.11, 10.4, 3.83], [0.81, 11.63, 9.2], [4.8, 10.3, 3.27], [6.04, 8.05, 5.72], [4.61, 10.37, 11.3], [3.12, 14.12, 11.37], [7.56, 6.35, 8.49], [7.27, 0.93, 10.4], [8.2, 11.09, 4.8], [14.15, 7.85, 12.92], [11.16, 6.29, 8.45], [9.56, 7.75, 5.56], [0.09, 13.05, 2.22], [4.67, 8.16, 0.16], [7.37, 4.64, 5.09], [7.87, 8.0, 2.45], [12.44, 7.33, 2.29], [5.2, 1.76, 7.28], [9.04, 13.44, 12.6], [12.63, 4.52, 13.95], [9.25, 2.94, 7.92], [10.47, 7.32, 13.55], [1.06, 11.54, 12.66], [11.83, 14.29, 9.25], [2.53, 5.73, 7.66], [12.74, 3.32, 10.49], [9.34, 1.85, 4.2], [7.35, 7.99, 11.28], [8.43, 11.37, 9.69], [2.33, 3.09, 9.67], [1.74, 1.84, 6.31], [5.65, 1.05, 14.02], [11.77, 10.98, 7.26], [4.8, 4.35, 1.34], [3.31, 4.27, 4.13], [9.63, 2.09, 0.11], [7.16, 10.78, 14.25], [4.94, 13.02, 5.47], [11.98, 10.64, 0.24], [3.13, 9.48, 7.46], [1.69, 6.0, 1.3], [9.22, 4.41, 11.13], [1.02, 9.78, 1.73], [8.42, 13.98, 6.81], [11.95, 10.94, 11.01], [12.78, 2.22, 2.41], [2.19, 2.79, 13.59], [3.49, 1.03, 2.47], [10.44, 13.32, 2.1], [12.74, 0.0, 13.25], [6.86, 13.37, 2.31], [7.27, 5.3, 14.18], [14.24, 5.16, 4.77], [0.91, 11.73, 5.5], [5.42, 3.34, 11.71], [3.73, 12.16, 0.41]], "Si": [[1.01, 10.34, 7.31], [12.92, 11.83, 5.44], [9.35, 5.0, 8.92], [11.36, 5.87, 0.94], [1.78, 5.88, 3.58], [7.68, 6.55, 6.2], [13.41, 10.99, 2.02], [6.22, 11.93, 3.96], [4.01, 2.37, 0.67], [7.84, 8.86, 4.56], [1.96, 7.67, 6.59], [4.86, 13.9, 1.3]]}}, "density": {"method": "The volume that VASP's r²SCAN+rVV10 gave after the learned potential's quench.", "known_error": "It was about 4% under the measured density in 32 chalcogenide glasses and films.", "g_per_cm3": 3.97}, "thermal_conductivity": {"method": "Calculated by the harmonic theory of Allen and Feldman, in r²SCAN+rVV10 without spin, by our plane-wave PAW DFT code. That relaxed the cell's atoms again at its volume, to 0.003 eV/Å, and found its force constants by perturbation theory, at 300 eV and Γ. They were interpolated to 4×4×4 wavevectors, with the long-ranged forces of the Born charges. A mode's diffusivity sums its couplings to the others by the heat flux, and we gave that sum's delta function a Gaussian's standard deviation of 0.46 meV, which is four spacings of the lower half of the modes. The modes have Bose–Einstein statistics, and the structure is frozen at every temperature. Anharmonicity, the long free paths of sound waves, any electrons' heat and a film's interfaces are left out.", "known_error": "It usually reads low, and it failed its check on changes. For about 35 chalcogenide glasses and films at room temperature, it gave a median of about 0.75 of the measured value, and 0.6 to 1.15 for eight in ten. Most bulk selenides read about 0.7, as did Ge₂Sb₂Te₅, the best-measured film, while one laboratory's films and two Te-rich glasses mostly read high. It followed the changes among bulk Ge–Ga–Se glasses, but among like tellurides it did worse than assuming none. Other temperatures are unchecked, and many such glasses soften or crystallise below 600 K.", "at_300_k_w_per_m_k": 0.157, "along_x_y_and_z_at_300_k_w_per_m_k": [0.0994, 0.173, 0.197], "by_temperature_w_per_m_k": {"100 K": 0.138, "150 K": 0.148, "200 K": 0.153, "250 K": 0.155, "300 K": 0.157, "400 K": 0.158, "500 K": 0.159, "600 K": 0.159}}, "dielectric_response": {"method": "Perturbation theory in r²SCAN+rVV10 by our DFT code, on one shifted k-point, with the ions' part from the harmonic modes at Γ. One soft mode can dominate that part in a cell.", "known_error": "These weren't checked against measurements, and defect levels in a quenched cell's gap can inflate them. In 99 chalcogenide cells the electronic constant was a median 6% above that of a method in VASP, and the static one 9%.", "electronic_dielectric_constant": 6.28, "static_dielectric_constant": 9.39, "mean_born_charges_e": {"As": 1.47, "Ge": 2.3, "Se": -1.3, "Si": 2.39}}, "run_times": ["r²SCAN+rVV10 relaxation, perturbation theory with a field and Allen–Feldman sums in our DFT code (98 atoms): 879 s on 16 vCPUs (AMD EPYC)."]}